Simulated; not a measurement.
{"formula": "MgCdSe2", "space_group": "P-4m2", "property": "point defect", "of": {"defect": "Se vacancy"}, "method": {"name": "HSE06 supercell at one k-point, with the atoms held where r²SCAN+rVV10 left them after a search in PBEsol, and corrected for its size", "program": "VASP 6.6.1, with our DFT code for the band gap and the permittivities, and pydefect 0.10.1 for the correction", "known_error": "Seven anion vacancies' levels were 0.5 eV from measured ones on average."}, "notes": ["Charges from +2 to 0 were calculated, in a supercell of 48 atoms whose images lie 11.3 Å apart. There, at one k-point, VASP relaxed seven defect structures with PBEsol, and then, with r²SCAN+rVV10, the best at each charge that the defect held. A relaxation stops, often at its first step in the second functional, once it is predicted to gain under 4 meV more in the first or 8 meV in the second, and that gain is counted. One that runs out of steps may have up to 50 meV left. The size correction (after Kumagai and Oba) uses a static permittivity of 7.9 to 8.1 by axis.", "The remaining notes are on the crystal's structure and ground state.", "The gap in r²SCAN+rVV10 is typically 20 to 30% too narrow, by our tests."], "caution": "Some of these results are doubtful; see the notes after them.", "structure": {"cell": {"a": 4.259, "c": 5.991}, "sites": [["Mg", "1a", 0, 0, 0], ["Cd", "1c", 0.5, 0.5, 0.5], ["Se", "2g", 0, 0.5, 0.2388]], "relaxed_in": "r²SCAN+rVV10", "starting_structure": "a calculated one, made by putting other elements into a structure from the Materials Project or the Crystallography Open Database and relaxing it with the learned potential PET-OMat"}, "values": {"host_band_gap_eV": 2.49, "stable_charges": [2, 0], "further_charges_may_be_stable": true, "transition_levels": [{"charges": "+2/0", "above_valence_band_eV": 1.43, "below_conduction_band_eV": 1.06}]}, "ground_state": {"method": "r²SCAN+rVV10", "program": "our DFT code", "energy_above_hull_meV_per_atom": 14, "magnetic_order": "none"}, "notes_on_the_results": {"notes": ["VASP then ran HSE06 on three of the defect's structures and on the perfect cell, with the atoms held. Those are the states that were stable in r²SCAN or might become so, and the hybrid hasn't tested any other charge. The valence-band top is the perfect cell's highest level, moved by r²SCAN's step from its k-point to the true top, and the gap of 2.5 eV is HSE06's by our DFT code.", "As the Fermi level rises through the gap, the defect's charge goes from +2 to 0. (+2/0) lies 1.43 eV above the valence-band top and 1.06 eV below the conduction-band bottom. It takes more than one electron at once (negative U), and there the charge +1 lies 0.42 eV higher. No negative state was found to be stable in the gap.", "Counting from the valence-band top, the study from r²SCAN+rVV10's energies, in the same gap, has (+2/0) at 1.23 eV.", "At a charge of +2, its 2 nearest Mg (at first 2.57 Å away) move about 0.6 Å outwards, and its 2 nearest Cd (at first 2.64 Å away) move about 0.65 Å outwards. At a charge of 0, its 2 nearest Mg (at first 2.57 Å away) move about 0.05 Å outwards, and its 2 nearest Cd (at first 2.64 Å away) move about 0.75 Å inwards.", "No run was made at a negative charge, since the search stops where PBEsol shows no level of the defect's own for more electrons, so such a state isn't ruled out.", "HSE06 often makes so wide a gap too narrow, by a few tenths of an eV or, in the widest, by over 2 eV, so levels may lie further from one edge or both than is given, and one just inside the true gap may be missed."]}, "run_times": {"this_property": ["Our DFT code, r²SCAN single point, 2 runs (4 atoms): 3 s (96 k-points) and 7 s (360 k-points) on 4 vCPUs (Intel Xeon).", "Our DFT code, r²SCAN single point with band energies, 3 runs (4 atoms): from 4 s (96 k-points, bands at 3 k-points) to 7 s (96 k-points, bands at 78 k-points) on 4 vCPUs (Intel Xeon), summing to 16 s.", "Our DFT code, HSE06 single point (4 atoms, 108 k-points): 14 s on 16 vCPUs (Intel Xeon).", "Our DFT code, r²SCAN DFPT Γ-point phonons, permittivity and Born charges with their ground state (4 atoms, 150 k-points, 600-point k-mesh for the field's response in a reduced basis): 3.1 min on 4 vCPUs (Intel Xeon).", "pydefect, finite-size charge corrections, 8 runs: 2 to 3 s each on 4 vCPUs (AMD EPYC), summing to 17 s.", "Its runs, timed or not, include those on the perfect crystal, and the semilocal search for the defect's structures."]}}